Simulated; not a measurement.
{"formula": "AgNiF3", "space_group": "R-3c", "property": "Bader charges", "method": {"name": "r²SCAN+U (U = 2.4 eV on Ni), with Bader's analysis of the density", "program": "our DFT code", "known_error": "In our tests on over 100 crystals, our DFT code's and VASP's mean charges of an element differed by 0.01 e in the median, and by about 0.3 e at most, in perchlorates, where our DFT code's match a calculation with all the electrons."}, "notes": ["A Bader charge is not an oxidation state: in a salt it's usually smaller, and in an alloy it also counts how the atoms share the space.", "Our own script averages the atoms' charges, and gives any maximum of the density on a bond between two like atoms of a non-metal or metalloid to those atoms.", "The remaining notes are on the crystal's structure and ground state.", "In our tests on five chlorides and bromides, the gap in r²SCAN with a U was up to 1.5 eV too narrow. We have tested no fluoride, whose gap may be several eV too narrow.", "r²SCAN+U can choose the wrong magnetic order, or give one to a crystal that really has none."], "values": {"mean_charges_e": {"Ag": 0.8, "Ni": 1.5, "F": -0.77}, "mean_basin_volumes_Å3": {"Ag": 17.8, "Ni": 8.4, "F": 11.6}}, "structure": {"cell": {"a": 5.597, "c": 13.457}, "sites": [["Ag", "6a", 0, 0, 0.25], ["Ni", "6b", 0, 0, 0], ["F", "18e", 0.4283, 0, 0.25]], "relaxed_in": "r²SCAN+U (U = 2.4 eV on Ni)", "starting_structure": "a calculated one from the Alexandria database"}, "ground_state": {"method": "r²SCAN+U", "program": "our DFT code", "energy_above_hull_meV_per_atom": 0, "magnetic_order": "antiferromagnetic"}, "run_times": {"this_property": ["Our DFT code, r²SCAN+U single point with Bader charges (10 atoms, 7×7×7 k-mesh, spin-polarised): 47 s on 4 vCPUs (AMD EPYC)."]}}